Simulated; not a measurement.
{"formula": "RaCuO2", "space_group": "Cmcm", "property": "magnetic ground state among collinear orders", "method": {"name": "r²SCAN+U (U = 3 eV on Cu)", "program": "dft", "known_error": "It can choose the wrong order, or give one to a crystal that really has none, and on three antiferromagnets of divalent Cu in our tests, r²SCAN with a U made the strongest coupling 1.3 to 1.9 times the measured one."}, "notes": ["The moments are spins alone, and a site's is that within a sphere whose radius is about 0.4 of its atom's shortest bond.", "A label such as O1 counts that element's sites, in the structure's order.", "The values with spin–orbit coupling rest on a further run, with no atom moved and the spins started along c. All the others leave it out.", "Nearly all the compounds of Ra from which the hull is built are copies of like elements' compounds, so a missing competing phase is likelier than usual.", "In our tests on ten oxides and oxychlorides of divalent Cu, the gap in r²SCAN with a U missed measured ones by 0.4 eV on average, and was from 1.0 too narrow to 0.4 too wide."], "caution": "Some of these results are doubtful; see the notes after them.", "values": {"magnetic_order": "antiferromagnetic", "kind_of_order_is_decided_in_this_method": true, "net_moment_μB_per_formula_unit": 0.0, "site_moments_μB": {"Cu": [0.54, -0.54], "O1": [0.06, -0.06], "O2": [0.06, -0.06]}, "with_spin_orbit": {"sizes_of_spin_moments_μB": {"Cu": 0.54}}, "without_it_on_the_same_k_points": {"sizes_of_spin_moments_μB": {"Cu": 0.54}}, "list_of_orders": [{"order": "the ground state's order (spins opposed in half of the Cu–Cu pairs at 2.86 Å, all at 4.10 Å, none at 4.14 Å and half at 6.97 Å)", "energy_meV_per_magnetic_atom": -174}, {"order": "spins opposed in half of the Cu–Cu pairs at 2.86 Å, all at 4.10 Å, all at 4.14 Å and half at 6.97 Å", "energy_meV_per_magnetic_atom": -173}, {"order": "spins opposed in all of the Cu–Cu pairs at 2.86 Å, none at 4.10 Å, none at 4.14 Å and all at 6.97 Å (0.2 μB on Cu)", "energy_meV_per_magnetic_atom": -4.8}, {"order": "spins opposed in all of the Cu–Cu pairs at 2.86 Å, none at 4.10 Å, none at 4.14 Å and none at 6.97 Å (0.2 μB on Cu)", "energy_meV_per_magnetic_atom": -4.7}, {"order": "no moments", "energy_meV_per_magnetic_atom": 0}]}, "structure": {"cell": {"a": 4.132, "b": 16.823, "c": 4.069}, "sites": [["Ra", "4c", 0, 0.1629, 0.25], ["Cu", "4c", 0, 0.4398, 0.25], ["O", "4c", 0, 0.3267, 0.25], ["O", "4c", 0, 0.5516, 0.25]], "relaxed_in": "r²SCAN+U (U = 3 eV on Cu)", "starting_structure": "a guess, made by putting other elements into another crystal's structure, with its cell estimated from like compounds, by learned potentials and a fit to DFT's volumes"}, "ground_state": {"method": "r²SCAN+U", "program": "dft", "energy_above_hull_meV_per_atom": 0}, "notes_on_the_results": {"notes": ["By their coarse meshes of k-points, the list's energies can be several meV off.", "Spins are opposed in half of the Cu–Cu pairs at 2.87 Å and in all at 4.07 Å. The spins form (001) layers 2.0 Å apart, two up and two down. The pairs that O bridges at over 140° are Cu–O–Cu at 4.07 Å (172°), all opposed.", "This is the lowest state found from 11 collinear starts. The list's distances and energies, per Cu, are from rougher runs with fewer k-points, on the structure relaxed from parallel spins. With the two compared states relaxed and with the full k-points, this state lies 166 meV per Cu below the state without moments. The list leaves out further states, from −4.1 up. In the list, the states at −4.8, −4.7 and 0 are metals.", "The electrons with a U may settle in several states, and this is the lowest that a search found in this cell."]}}